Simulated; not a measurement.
{"material": "amorphous Si₆₅La₃₀B₅ oxide", "nominal_atomic_percent": {"B": 1.77, "La": 10.62, "O": 64.6, "Si": 23.01}, "how_its_cells_were_made": "The learned potential PET-MAD-S 1.6 cooled 6 melts of about 98 atoms (starting temperature 4000 to 4400 K) at 110 to 120 K/ps, with its pressure corrected to DFT's, to 45% of their starting temperature, and then to 300 K in a few ps. VASP, in r²SCAN+rVV10 without spin, then relaxed each glass's atoms and volume at 0 K. Springs kept the hot anions from pairing. So fast a quench leaves more disorder than a real glass has, and the composition may really crystallise or unmix.", "cell": "Number 3 of 6. One cell's values scatter about the glass's.", "atoms_in_the_cell": {"B": 2, "La": 10, "O": 62, "Si": 22}, "structure": {"method": "A learned potential's quench, last relaxed in r²SCAN+rVV10 by our DFT code.", "cubic_cell_side_angstrom": 11.162, "positions_angstrom": {"B": [[7.01, 4.01, 10.52], [10.28, 9.58, 9.19]], "La": [[1.05, 10.83, 0.52], [7.57, 4.37, 7.37], [10.3, 4.23, 4.16], [7.9, 8.98, 10.95], [1.82, 8.74, 8.56], [8.62, 9.78, 3.62], [5.65, 0.36, 6.16], [1.23, 6.57, 5.58], [6.71, 6.38, 2.65], [3.53, 3.68, 3.78]], "O": [[3.65, 5.7, 5.24], [6.47, 7.77, 9.06], [3.74, 10.53, 5.49], [2.8, 10.71, 10.1], [8.29, 5.24, 5.27], [1.76, 2.35, 4.44], [0.16, 7.25, 7.57], [4.83, 1.79, 4.23], [9.43, 6.12, 11.14], [9.62, 0.14, 1.8], [9.51, 8.3, 9.1], [7.65, 7.68, 4.37], [6.91, 9.62, 1.84], [1.59, 2.36, 11.05], [4.39, 9.32, 8.68], [3.12, 5.82, 7.79], [10.21, 7.08, 4.63], [2.66, 8.53, 3.93], [10.65, 2.6, 1.35], [6.5, 9.66, 7.17], [0.17, 6.81, 1.72], [8.66, 7.25, 6.83], [1.73, 8.99, 6.21], [1.47, 4.72, 0.87], [6.25, 4.17, 3.18], [1.29, 5.14, 3.45], [2.27, 9.28, 1.43], [9.3, 10.57, 5.66], [4.66, 11.01, 2.35], [5.13, 0.64, 9.24], [7.06, 4.17, 0.79], [4.9, 7.48, 6.89], [5.53, 4.92, 6.95], [10.9, 4.1, 10.2], [6.71, 5.25, 9.73], [10.44, 1.5, 10.19], [6.58, 2.12, 7.66], [0.26, 0.9, 6.19], [4.38, 6.52, 10.01], [9.37, 1.1, 7.78], [10.56, 1.56, 3.77], [6.21, 1.81, 1.9], [8.47, 2.64, 2.65], [1.37, 10.83, 4.18], [0.2, 9.48, 10.12], [0.0, 4.72, 5.96], [1.85, 6.82, 9.82], [2.8, 6.7, 2.03], [9.43, 5.67, 8.62], [8.98, 5.64, 2.48], [6.76, 0.14, 4.02], [7.67, 1.11, 9.89], [3.04, 4.3, 10.03], [10.79, 10.08, 7.9], [9.27, 10.48, 9.73], [6.49, 7.12, 0.39], [8.41, 3.75, 10.0], [9.09, 8.14, 1.61], [4.66, 8.39, 2.18], [3.59, 3.34, 1.46], [5.22, 9.92, 11.11], [6.04, 3.04, 10.12]], "Si": [[3.03, 8.27, 2.38], [6.32, 1.76, 9.22], [9.74, 6.67, 1.51], [0.78, 1.12, 4.66], [11.16, 2.73, 10.97], [5.63, 8.55, 7.86], [9.17, 0.88, 9.37], [9.53, 4.94, 10.06], [2.58, 3.67, 0.29], [4.34, 5.94, 6.67], [2.42, 9.79, 5.0], [1.42, 5.84, 2.0], [3.01, 5.82, 9.45], [4.35, 10.5, 9.84], [9.74, 1.63, 2.33], [5.96, 6.61, 10.14], [5.63, 0.92, 3.13], [5.34, 9.76, 1.59], [9.81, 7.16, 7.99], [8.74, 6.82, 5.24], [10.2, 0.01, 6.82], [6.98, 3.21, 2.11]]}}, "density": {"method": "The volume that VASP's r²SCAN+rVV10 gave after the learned potential's quench.", "known_error": "It was 4% from the measured density (root mean square) in 45 oxide glasses and dense films.", "g_per_cm3": 3.61}, "thermal_conductivity": {"method": "Calculated by the harmonic theory of Allen and Feldman, in r²SCAN+rVV10 without spin, by our plane-wave PAW DFT code. That relaxed the cell's atoms again at its volume, to 0.003 eV/Å, and found its force constants by perturbation theory, at 500 eV and Γ. They were interpolated to 4×4×4 wavevectors, with the long-ranged forces of the Born charges. A mode's diffusivity sums its couplings to the others by the heat flux, and we gave that sum's delta function a Gaussian's standard deviation of 1.4 meV, which is four spacings of the lower half of the modes. The modes have Bose–Einstein statistics, and the structure is frozen at every temperature. Anharmonicity, the long free paths of sound waves, any electrons' heat and a film's interfaces are left out.", "known_error": "It usually reads low, and it failed its check on films. For about 55 bulk oxide glasses at room temperature, it gave a median 0.8 of the measured value, and 0.65 to 1.1 for eight in ten. About a quarter of those were measured as diffusivities, which we multiplied by our own heat capacities. For 19 oxide and nitride films the median was 0.8 too, but that range was 0.5 to 1.6, and it predicted the changes between one laboratory's films no better than assuming none. In–Zn and In–Ga–Zn oxides read 0.45 to 0.75, and no oxide of Hf or Zr could be checked. Other temperatures are nearly unchecked, and the cold values can be much lower still, as Si₃N₄'s was at 100 K.", "at_300_k_w_per_m_k": 0.651, "along_x_y_and_z_at_300_k_w_per_m_k": [0.623, 0.692, 0.638], "by_temperature_w_per_m_k": {"100 K": 0.348, "150 K": 0.463, "200 K": 0.545, "250 K": 0.605, "300 K": 0.651, "400 K": 0.716, "500 K": 0.758, "600 K": 0.785}}, "dielectric_response": {"method": "Perturbation theory in r²SCAN+rVV10 by our DFT code, on a shifted 2×2×2 mesh, with the ions' part from the harmonic modes at Γ. One soft mode can dominate that part in a cell.", "known_error": "These weren't themselves checked against measurements. In 356 oxide cells both constants were a median 2% above those of a method in VASP, whose static constant erred by about 25% against measured oxides. That one was 1.6 to 1.8 times too high for five of nine films with much La or Zr, and only 0.4 to 0.6 of the four highest measured constants, those of Nb₂O₅, SrTa₂O₆, LaLuO₃ and a bismuth borate.", "electronic_dielectric_constant": 2.76, "static_dielectric_constant": 9.38, "mean_born_charges_e": {"B": 2.5, "La": 3.87, "O": -1.87, "Si": 3.27}}, "run_times": ["r²SCAN+rVV10 relaxation, perturbation theory with a field and Allen–Feldman sums in our DFT code (96 atoms): 439 s on 16 vCPUs (AMD EPYC)."]}